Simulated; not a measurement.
{"formula": "Ga7AlO12", "space_group": "P-1", "property": "Raman spectrum", "method": {"name": "harmonic modes at Γ, from force constants, Born charges and Raman tensors by perturbation theory in r²SCAN, with Placzek's formula for a powder's areas at 532 nm and 300 K, off resonance", "program": "The DFT code, with our own scripts for the modes, their symmetries and their areas", "known_error": "In our tests on 40 insulators, half of 110 measured Raman lines were met within 1.4%, and nine in ten within 7%; the line of largest area was the one that is measured strongest in 8 of 10 crystals (whose spectra we took from memory), and no efficiency was set against a measured one."}, "notes": ["Strongest means of largest area. Widths aren't calculated, and a narrow line may stand taller.", "Only a few kinds of bond are examined in naming a mode's motion, so it may also stretch others.", "The remaining notes are on the crystal's structure and ground state.", "The gap in r²SCAN is typically 20 to 30% too narrow, by our tests."], "caution": "Some of these results are doubtful; see the notes after them.", "structure": {"cell": {"a": 7.48, "b": 7.593, "c": 8.363, "alpha": 72.73, "beta": 75.3, "gamma": 67.4}, "sites": [["Ga", "2i", 0.0273, 0.291, 0.2881], ["Ga", "2i", 0.0935, 0.0899, 0.7048], ["Ga", "2i", 0.1635, 0.6586, 0.0444], ["Ga", "2i", 0.2259, 0.4576, 0.4614], ["Ga", "2i", 0.2768, 0.0415, 0.0368], ["Ga", "2i", 0.3427, 0.8434, 0.4545], ["Ga", "2i", 0.4102, 0.4113, 0.7969], ["Al", "2i", 0.4709, 0.21, 0.2102], ["O", "2i", 0.0376, 0.3103, 0.5267], ["O", "2i", 0.0516, 0.276, 0.0557], ["O", "2i", 0.1235, 0.8831, 0.618], ["O", "2i", 0.1249, 0.8677, 0.1315], ["O", "2i", 0.197, 0.4721, 0.6954], ["O", "2i", 0.2207, 0.4358, 0.2195], ["O", "2i", 0.2924, 0.0622, 0.2753], ["O", "2i", 0.3099, 0.0189, 0.8047], ["O", "2i", 0.3752, 0.6338, 0.3697], ["O", "2i", 0.3802, 0.6229, 0.878], ["O", "2i", 0.4496, 0.2231, 0.4359], ["O", "2i", 0.4619, 0.1936, 0.9779]], "relaxed_in": "r²SCAN", "starting_structure": "an ordered model of a disordered alloy, made by putting other elements into a structure from the Materials Project or the Crystallography Open Database and relaxing it with the learned potential PET-OMat"}, "values": {"lines_allowed_by_symmetry": 60, "strongest_line_cm-1": 773, "strongest_line_percent_of_area": 19, "strongest_line_efficiency_1e-9_per_cm_per_sr": 26, "total_efficiency_1e-9_per_cm_per_sr": 140, "lines": [{"frequency_cm-1": 115, "symmetry": "Ag", "area_percent_of_strongest": 6, "kinetic_energy_and_motion": "Ga 86%"}, {"frequency_cm-1": 117, "symmetry": "Ag", "area_percent_of_strongest": 3, "kinetic_energy_and_motion": "Ga 89%"}, {"frequency_cm-1": 131, "symmetry": "Ag", "area_percent_of_strongest": 2, "kinetic_energy_and_motion": "Ga 86%"}, {"frequency_cm-1": 145, "symmetry": "Ag", "area_percent_of_strongest": 1, "kinetic_energy_and_motion": "Ga 90%"}, {"frequency_cm-1": 148, "symmetry": "Ag", "area_percent_of_strongest": "<1", "kinetic_energy_and_motion": "Ga 81%, O 16%"}, {"frequency_cm-1": 153, "symmetry": "Ag", "area_percent_of_strongest": 10, "kinetic_energy_and_motion": "Ga 86%"}, {"frequency_cm-1": 158, "symmetry": "Ag", "area_percent_of_strongest": 1, "kinetic_energy_and_motion": "Ga 74%, O 26%"}, {"frequency_cm-1": 161, "symmetry": "Ag", "area_percent_of_strongest": 2, "kinetic_energy_and_motion": "Ga 80%, O 19%"}, {"frequency_cm-1": 171, "symmetry": "Ag", "area_percent_of_strongest": 6, "kinetic_energy_and_motion": "Ga 89%"}, {"frequency_cm-1": 177, "symmetry": "Ag", "area_percent_of_strongest": 16, "kinetic_energy_and_motion": "Ga 76%, O 19%"}, {"frequency_cm-1": 184, "symmetry": "Ag", "area_percent_of_strongest": "<1", "kinetic_energy_and_motion": "Ga 84%"}, {"frequency_cm-1": 197, "symmetry": "Ag", "area_percent_of_strongest": 3, "kinetic_energy_and_motion": "Ga 81%"}, {"frequency_cm-1": 199, "symmetry": "Ag", "area_percent_of_strongest": 2, "kinetic_energy_and_motion": "Ga 75%, O 19%"}, {"frequency_cm-1": 206, "symmetry": "Ag", "area_percent_of_strongest": 81, "kinetic_energy_and_motion": "Ga 50%, O 48%"}, {"frequency_cm-1": 214, "symmetry": "Ag", "area_percent_of_strongest": 3, "kinetic_energy_and_motion": "Ga 80%"}, {"frequency_cm-1": 225, "symmetry": "Ag", "area_percent_of_strongest": 12, "kinetic_energy_and_motion": "Ga 75%, O 18%"}, {"frequency_cm-1": 242, "symmetry": "Ag", "area_percent_of_strongest": 4, "kinetic_energy_and_motion": "Ga 70%, O 19%"}, {"frequency_cm-1": 253, "symmetry": "Ag", "area_percent_of_strongest": 2, "kinetic_energy_and_motion": "Ga 51%, O 42%"}, {"frequency_cm-1": 267, "symmetry": "Ag", "area_percent_of_strongest": 10, "kinetic_energy_and_motion": "Ga 47%, O 38%"}, {"frequency_cm-1": 287, "symmetry": "Ag", "area_percent_of_strongest": "<1", "kinetic_energy_and_motion": "Ga 57%, O 43%"}, {"frequency_cm-1": 293, "symmetry": "Ag", "area_percent_of_strongest": "<1", "kinetic_energy_and_motion": "Ga 53%, O 46%"}, {"frequency_cm-1": 295, "symmetry": "Ag", "area_percent_of_strongest": 2, "kinetic_energy_and_motion": "Ga 68%, O 29%"}, {"frequency_cm-1": 305, "symmetry": "Ag", "area_percent_of_strongest": "<1", "kinetic_energy_and_motion": "O 80%"}, {"frequency_cm-1": 327, "symmetry": "Ag", "area_percent_of_strongest": 6, "kinetic_energy_and_motion": "O 83%, Ga 16%"}, {"frequency_cm-1": 333, "symmetry": "Ag", "area_percent_of_strongest": 4, "kinetic_energy_and_motion": "O 58%, Ga 42%"}, {"frequency_cm-1": 335, "symmetry": "Ag", "area_percent_of_strongest": 1, "kinetic_energy_and_motion": "O 54%, Ga 45%"}, {"frequency_cm-1": 342, "symmetry": "Ag", "area_percent_of_strongest": 2, "kinetic_energy_and_motion": "O 66%, Ga 29%"}, {"frequency_cm-1": 358, "symmetry": "Ag", "area_percent_of_strongest": 8, "kinetic_energy_and_motion": "O 74%, Ga 23%"}, {"frequency_cm-1": 360, "symmetry": "Ag", "area_percent_of_strongest": 8, "kinetic_energy_and_motion": "O 92%"}, {"frequency_cm-1": 370, "symmetry": "Ag", "area_percent_of_strongest": 21, "kinetic_energy_and_motion": "O 63%, Ga 26%"}, {"frequency_cm-1": 383, "symmetry": "Ag", "area_percent_of_strongest": 26, "kinetic_energy_and_motion": "O 59%, Ga 23%, Al 18%"}, {"frequency_cm-1": 399, "symmetry": "Ag", "area_percent_of_strongest": 7, "kinetic_energy_and_motion": "O 60%, Al 21%, Ga 19%"}, {"frequency_cm-1": 413, "symmetry": "Ag", "area_percent_of_strongest": 2, "kinetic_energy_and_motion": "O 76%"}, {"frequency_cm-1": 432, "symmetry": "Ag", "area_percent_of_strongest": 10, "kinetic_energy_and_motion": "O 77%"}, {"frequency_cm-1": 440, "symmetry": "Ag", "area_percent_of_strongest": 6, "kinetic_energy_and_motion": "O 65%, Al 18%, Ga 17%"}, {"frequency_cm-1": 446, "symmetry": "Ag", "area_percent_of_strongest": 5, "kinetic_energy_and_motion": "O 86%"}, {"frequency_cm-1": 450, "symmetry": "Ag", "area_percent_of_strongest": 7, "kinetic_energy_and_motion": "O 87%"}, {"frequency_cm-1": 471, "symmetry": "Ag", "area_percent_of_strongest": 7, "kinetic_energy_and_motion": "O 89%; stretches Ga–O"}, {"frequency_cm-1": 478, "symmetry": "Ag", "area_percent_of_strongest": 3, "kinetic_energy_and_motion": "O 70%, Al 21%; stretches Al–O and Ga–O"}, {"frequency_cm-1": 493, "symmetry": "Ag", "area_percent_of_strongest": 6, "kinetic_energy_and_motion": "O 76%, Al 16%; stretches Ga–O"}, {"frequency_cm-1": 497, "symmetry": "Ag", "area_percent_of_strongest": 14, "kinetic_energy_and_motion": "O 75%, Al 18%"}, {"frequency_cm-1": 532, "symmetry": "Ag", "area_percent_of_strongest": 6, "kinetic_energy_and_motion": "O 84%; stretches Ga–O"}, {"frequency_cm-1": 556, "symmetry": "Ag", "area_percent_of_strongest": "<1", "kinetic_energy_and_motion": "O 81%; stretches Ga–O"}, {"frequency_cm-1": 583, "symmetry": "Ag", "area_percent_of_strongest": 4, "kinetic_energy_and_motion": "O 94%; stretches Ga–O"}, {"frequency_cm-1": 607, "symmetry": "Ag", "area_percent_of_strongest": 3, "kinetic_energy_and_motion": "O 87%; stretches Ga–O"}, {"frequency_cm-1": 620, "symmetry": "Ag", "area_percent_of_strongest": "<1", "kinetic_energy_and_motion": "O 90%; stretches Ga–O"}, {"frequency_cm-1": 626, "symmetry": "Ag", "area_percent_of_strongest": 4, "kinetic_energy_and_motion": "O 87%; stretches Ga–O"}, {"frequency_cm-1": 633, "symmetry": "Ag", "area_percent_of_strongest": 17, "kinetic_energy_and_motion": "O 88%; stretches Ga–O"}, {"frequency_cm-1": 648, "symmetry": "Ag", "area_percent_of_strongest": 11, "kinetic_energy_and_motion": "O 88%; stretches Ga–O"}, {"frequency_cm-1": 650, "symmetry": "Ag", "area_percent_of_strongest": 15, "kinetic_energy_and_motion": "O 86%; stretches Ga–O"}, {"frequency_cm-1": 664, "symmetry": "Ag", "area_percent_of_strongest": 26, "kinetic_energy_and_motion": "O 92%; stretches Ga–O"}, {"frequency_cm-1": 678, "symmetry": "Ag", "area_percent_of_strongest": 2, "kinetic_energy_and_motion": "O 94%; stretches Ga–O"}, {"frequency_cm-1": 688, "symmetry": "Ag", "area_percent_of_strongest": 2, "kinetic_energy_and_motion": "O 92%; stretches Ga–O"}, {"frequency_cm-1": 688, "symmetry": "Ag", "area_percent_of_strongest": "<1", "kinetic_energy_and_motion": "O 92%; stretches Ga–O"}, {"frequency_cm-1": 713, "symmetry": "Ag", "area_percent_of_strongest": 4, "kinetic_energy_and_motion": "O 92%; stretches Ga–O"}, {"frequency_cm-1": 719, "symmetry": "Ag", "area_percent_of_strongest": 2, "kinetic_energy_and_motion": "O 91%; stretches Ga–O"}, {"frequency_cm-1": 743, "symmetry": "Ag", "area_percent_of_strongest": 1, "kinetic_energy_and_motion": "O 98%; stretches Ga–O"}, {"frequency_cm-1": 751, "symmetry": "Ag", "area_percent_of_strongest": "<1", "kinetic_energy_and_motion": "O 91%; stretches Ga–O"}, {"frequency_cm-1": 765, "symmetry": "Ag", "area_percent_of_strongest": 19, "kinetic_energy_and_motion": "O 91%; stretches Ga–O"}, {"frequency_cm-1": 773, "symmetry": "Ag", "area_percent_of_strongest": 100, "kinetic_energy_and_motion": "O 95%; stretches Ga–O"}], "optical_modes_by_where_symmetry_allows_them": {"Raman": "60Ag", "infrared": "57Au"}, "mean_electronic_permittivity": 3.66}, "ground_state": {"method": "r²SCAN", "program": "dft", "energy_above_hull_meV_per_atom": 2, "magnetic_order": "none"}, "notes_on_the_results": {"notes": ["The line at 206 cm⁻¹ is 81% as strong as the strongest, so a small error could make them change places.", "In the vibration at 773 cm⁻¹, with the largest move of an atom taken as 0.1 Å, the first-order changes of length include −0.06 to +0.11 Å for Ga–O (1.83 to 2.09 Å long, and changing most at 1.83) and −0.06 to −0.02 Å for Al–O (1.87 to 2.00 Å long, and changing most at 1.89).", "A separate calculation of its harmonic spectrum, by frozen waves, found no imaginary mode at its own wavevectors."]}, "run_times": {"this_property": ["r²SCAN DFPT Γ-point phonons, permittivity and Born charges with their ground state (40 atoms, 3×3×3 k-mesh, further k-points of its own for the field's response): 4.3 min on 16 vCPUs (AMD EPYC).", "r²SCAN DFPT Raman tensors and χ⁽²⁾ with their ground state (40 atoms, 12 k-points, 4×4×4 k-mesh for the density and further k-points of its own for the field's response): 13 min on 16 vCPUs (AMD EPYC).", "Together these used 4.7 vCPU-hours."]}}